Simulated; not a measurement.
{"formula": "Ni3RhAs8", "space_group": "P2/m", "property": "relaxed structure and formation energy", "method": {"name": "r²SCAN", "program": "dft", "known_error": "On compounds other than oxides and halides in our tests, it missed measured formation enthalpies by 0.06 eV per atom and volumes by 1.6% on average. Its competing phases and elements may have used any of our builds. Put on one zero, their energies agreed within 0.13 meV per atom in nine of ten, but about one magnetic run in fifty ended in another state."}, "notes": ["A learned potential took the relaxation's first steps, and DFT finished it. No distortion of lower symmetry was looked for, except any that an order of spins or orbitals brings, so the crystal may be unstable against one.", "The hull is built from a list of measured and predicted phases of these elements, in the same method. Most of those were relaxed by a learned potential and then loosely by DFT, which in a few left the potential's cell as it was.", "In our tests the cohesive energies of 22 transition metals missed by 0.4 eV per atom on average, and a compound carries its elements' errors in proportion.", "The states at the Fermi level are averaged over about 0.1 eV.", "A label such as Ni1 counts that element's sites, in the structure's order.", "The formation energy is relative to ferromagnetic fcc Ni, fcc Rh and black As (not its usual form).", "Our list of phases has no other structure of this formula, so none was compared."], "structure": {"cell": {"a": 4.848, "b": 3.523, "c": 11.688, "beta": 90.07}, "sites": [["Ni", "1a", 0, 0, 0], ["Ni", "2n", 0.4989, 0.5, 0.7542], ["Rh", "1c", 0, 0, 0.5], ["As", "2m", 0.2043, 0, 0.6904], ["As", "2m", 0.2006, 0, 0.1835], ["As", "2n", 0.2979, 0.5, 0.9366], ["As", "2n", 0.3106, 0.5, 0.4312]], "relaxed_in": "r²SCAN", "before_relaxation": {"source": "a calculated one, made by putting other elements into a structure from the Materials Project or the Crystallography Open Database and relaxing it with the learned potential PET-OMat", "space_group": "P2/m", "cell": {"a": 4.88, "b": 3.531, "c": 11.814, "beta": 90.06}, "sites": [["Ni", "1a", 0, 0, 0], ["Ni", "2n", 0.4973, 0.5, 0.754], ["Rh", "1c", 0, 0, 0.5], ["As", "2m", 0.2027, 0, 0.6902], ["As", "2m", 0.2047, 0, 0.182], ["As", "2n", 0.2963, 0.5, 0.9358], ["As", "2n", 0.3109, 0.5, 0.4302]]}}, "values": {"formation_energy_eV_per_atom": -0.338, "energy_above_hull_meV_per_atom": 16, "cohesive_energy_eV_per_atom": 3.87, "band_gap_eV": 0.0, "states_at_fermi_level_per_eV_per_atom": 0.25, "unenhanced_sommerfeld_coefficient_mJ_per_K2_per_mol_of_atoms": 0.58, "density_g_per_cm3": 7.31, "volume_Å3_per_atom": 16.64, "magnetic_order": "none", "dimensions_of_bonding": 3, "is_polar": false, "nearest_neighbours_Å": {"Ni–As": 2.35, "Rh–As": 2.43}, "neighbours": {"Ni1 and Ni2": "6 As at 2.35 to 2.40 Å [NiAs₆ octahedron, angles 85 to 95°]", "Rh": "6 As (2 at 2.43 and 4 at 2.45 Å) [RhAs₆ octahedron]", "As1": "2 Ni at 2.39 Å, 1 Rh at 2.43 Å and 1 As at 2.46 Å", "As2 and As3": "3 Ni at 2.35 to 2.40 Å and 1 As at 2.46 Å", "As4": "1 Ni at 2.36 Å, 1 As at 2.44 Å and 2 Rh at 2.45 Å"}, "shortest_distances_of_other_pairs_Å": {"Ni–Ni": 3.52, "Rh–Rh": 3.52}, "lowest_mixture_of_other_formulas": [{"formula": "NiAs2", "space_group": "Pnnm", "share_of_atoms": 0.554, "formation_energy_eV_per_atom": -0.28, "structure_is_from": "the Materials Project"}, {"formula": "RhAs3", "space_group": "Im-3", "share_of_atoms": 0.333, "formation_energy_eV_per_atom": -0.493, "structure_is_from": "the Materials Project"}, {"formula": "Ni11As8", "space_group": "P4_12_12", "share_of_atoms": 0.113, "formation_energy_eV_per_atom": -0.309, "structure_is_from": "the Materials Project"}], "energy_above_that_mixture_meV_per_atom": 16}, "notes_on_the_results": {"notes": ["Through its 6 As, Ni1 shares edges with 2 Ni, and corners with 8 Ni (Ni–As–Ni 122°). Through its 6 As, Ni2 shares edges with 2 Ni, and corners with 4 Ni (Ni–As–Ni 122°) and 4 Rh. Through its 6 As, Rh shares edges with 2 Rh, and corners with 8 Ni.", "No lower state came from starting with parallel spins."]}, "run_times": {"relaxation_and_ground_state": ["The learned potential PET-OMat, first guess at the structure, which DFT may not use (12 atoms): 11 s on 4 vCPUs (Intel Xeon).", "r²SCAN single point (12 atoms, 48 k-points, spin-polarised): 9 s on 16 vCPUs (Intel Xeon).", "r²SCAN single point, 3 runs (12 atoms): from 20 s (168 k-points, spin-polarised, light settings) to 54 s (420 k-points) on 4 vCPUs, summing to 1.8 min.", "r²SCAN single point (12 atoms, 168 k-points, spin-polarised, light settings): 3 s on one H100 GPU.", "r²SCAN relaxation (12 atoms, 192 k-points, 6 steps): 4 s on one H100 GPU.", "r²SCAN single point with band energies (12 atoms, 224 k-points, bands at 310 k-points): 21 s on 16 vCPUs (Intel Xeon).", "Together these used 16 vCPU-minutes and 7 s of an H100."]}}